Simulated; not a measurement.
{"formula": "RuSeS", "space_group": "Pmn2_1", "property": "band gap", "method": {"name": "HSE06, without phonons or spin–orbit coupling, but for the values that name the coupling", "program": "dft", "known_error": "In our tests on 13 compounds of Ru, Rh or Os without moments, to which it gave under 2.3 eV, HSE06's gap was always wider than the measured one, by 0.35 eV on average."}, "notes": ["HSE06's band edges were sought on its k-mesh, at points where the ground state's bands lie at or near their edges, and where its own levels pointed to a narrower gap. So a place that symmetry doesn't fix is usually taken from those bands, and is only rough.", "Coordinates of k are in the reciprocal axes of the conventional cell."], "caution": "The crystal's structure or ground state is in some doubt; see the notes after the results.", "values": {"band_gap_eV": 1.53, "gap_type": "indirect", "valence_top_at": "near k = (0, 0.43, 0)", "conduction_bottom_at": "Γ", "least_direct_gap_eV": 2.09, "least_direct_gap_at": "Γ", "band_gap_with_spin_orbit_eV": 1.51}, "structure": {"cell": {"a": 3.67, "b": 4.741, "c": 5.819}, "sites": [["Ru", "2a", 0, 0.2365, 0], ["Se", "2a", 0, 0.4542, 0.3801], ["S", "2a", 0, 0.0464, 0.6253]], "relaxed_in": "r²SCAN", "starting_structure": "a calculated one from the Alexandria database"}, "ground_state": {"method": "r²SCAN", "program": "dft", "energy_above_hull_meV_per_atom": 44, "band_gap_eV": 0.88, "magnetic_order": "none"}, "notes_on_the_results": {"notes": ["The gap with spin–orbit coupling is HSE06's, less the 0.02 eV that the coupling takes from the gap in r²SCAN on this structure.", "The remaining notes are on the crystal's structure and ground state.", "Another structure of this formula, one from the Materials Project in space group P2_13, lies 25 meV per atom below the crystal."]}, "run_times": {"this_property": ["HSE06 single point with band energies (6 atoms, 180 k-points, bands at 10 k-points): 26 s on 16 vCPUs (AMD EPYC).", "r²SCAN+SOC single point with band energies (6 atoms, 144 k-points, with a search for the band edges over many further k-points): 15 s on 16 vCPUs (AMD EPYC).", "Together these used 11 vCPU-minutes.", "Of these, the runs added for a study of the band edges with spin–orbit coupling (methods run: r²SCAN+SOC) used 4.0 vCPU-minutes.", "A calculation may also rest on runs that weren't added for it."]}}